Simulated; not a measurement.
{"formula": "MgCo2SbO6", "space_group": "R3", "property": "lattice thermal conductivity", "of": {"temperature_K": 300}, "method": {"name": "the phonons' Boltzmann equation with three-phonon, four-phonon and isotope scattering but none by spins, and wave-like tunnelling between branches, on forces from r²SCAN+U", "program": "The DFT code, phono3py 4.13 and FourPhonon 1.3, with our own scripts for the force constants", "known_error": "In our test of r²SCAN near 300 K on 44 crystals that are bonded in three dimensions, it lay typically 13% above single crystals' measured values and 50% above polycrystals', and one in ten was off by a factor of 2. None of those was a metal or a magnet, or held hydrogen."}, "notes": ["The conductivity is a mean over directions, for the perfect lattice as it is at 0 K, whether or not that survives to this temperature.", "The force constants were fitted to the forces in 142 randomly displaced supercells, with Born charges found by perturbation theory with PBEsol+U, on the crystal as relaxed in that, with a U of 3.32 eV on Co.", "The forces are those of the ferromagnetic state that was calculated, at 0 K. Heat that the spins carry is left out, and so is their scattering of phonons. That scattering would lower the lattice's part, above all where the spins are disordered. In our test at 300 K, MnF₂, MnO and MnTe, and NiO and Fe₂O₃ with a U, came out at 0.7 to 1.4 times their measured conductivities, but Cr₂O₃ at 3.4 times.", "The strongest bonds set the cubic forces' share, which says little of a loosely held atom.", "The carriers' medians are weighted by the heat that each mode carries, and that of the free path needn't be the product of the other two. These medians follow whichever modes still carry the heat, so more scattering can raise them.", "Branches are counted from the lowest at each wavevector.", "The phonons' mesh has 1,089 wavevectors, and a listed mode's share of the heat is that of all its equivalent wavevectors together. The modes nearest Γ also stand for the longer waves that the mesh misses, so their shares, and those of the lowest frequencies, depend on the mesh.", "Tunnelling between branches is in the conductivity, and is left out of the shares of the heat and of the medians.", "The grains' walls are taken to scatter every phonon. The values by axis within one grain include tunnelling.", "The crystal is taken as perfectly ordered, and any mixing of its elements on one kind of site, as in a solid solution, would usually lower the conductivity, and greatly if their masses differ widely.", "An element's sites are numbered in the order in which the structure lists them.", "The heat capacity and the diffusivity too are the vibrations' alone.", "Wavevectors q are in the reciprocal axes of the conventional cell.", "The values leave out spin–orbit coupling.", "The remaining notes are on the crystal's structure and ground state.", "In our tests on oxides, the gap in r²SCAN with a U missed measured ones by 0.5 eV on average, and was about as often too wide as too narrow.", "r²SCAN+U can choose the wrong magnetic order, or give one to a crystal that really has none."], "values": {"conductivity_W_per_m_K": 14, "conductivity_by_axis_W_per_m_K": {"a": 16, "b": 16, "c": 11}, "isotopically_pure_conductivity_W_per_m_K": 14, "conductivity_in_100_nm_grains_W_per_m_K": 7.3, "conductivity_by_axis_within_one_100_nm_grain_W_per_m_K": {"a": 8.3, "b": 8.3, "c": 5.4}, "frequency_below_which_heat_is_carried_in_100_nm_grains_cm-1": {"50%": 102, "90%": 212}, "percent_of_heat_by_the_lowest_three_branches_in_100_nm_grains": 85, "lattice_thermal_diffusivity_mm2_per_s": 4.9, "isochoric_heat_capacity_MJ_per_m3_K": 2.93, "heat_carriers": {"median_free_path_nm": 86, "median_speed_km_per_s": 3.9, "median_lifetime_ps": 18, "percent_of_heat_capacity_that_carries_half_the_heat": 0.61}, "frequency_below_which_heat_is_carried_cm-1": {"50%": 75, "90%": 150}, "percent_of_heat_by_frequency_cm-1": {"0 to 50": 23, "50 to 75": 28, "75 to 100": 16, "100 to 125": 15, "125 to 150": 8, "150 to 175": 3, "175 to 200": 2, "200 to 225": 1, "over 225": 5}, "percent_of_heat_by_branch": {"1": 18, "2": 43, "3": 30, "4": 1, "5": 1, "6": 1, "7 to 30": 5}, "modes_that_carry_the_most_heat": [{"branch": 3, "at": "q = (1/11, 0, 0)", "equivalent_wavevectors": 6, "frequency_cm-1": 52, "speed_km_per_s": 7.5, "lifetime_ps": 63, "percent_of_heat": 9.0}, {"branch": 2, "at": "q = (1/11, 0, 0)", "equivalent_wavevectors": 6, "frequency_cm-1": 29, "speed_km_per_s": 4.1, "lifetime_ps": 140, "percent_of_heat": 6.2}, {"branch": 2, "at": "q = (1/11, 0, 1/3)", "equivalent_wavevectors": 6, "frequency_cm-1": 43, "speed_km_per_s": 3.9, "lifetime_ps": 97, "percent_of_heat": 3.8}, {"branch": 2, "at": "q = (0, 1/11, 1/3)", "equivalent_wavevectors": 6, "frequency_cm-1": 44, "speed_km_per_s": 3.9, "lifetime_ps": 87, "percent_of_heat": 3.4}, {"branch": 3, "at": "q = (0, 0, 1/3)", "equivalent_wavevectors": 2, "frequency_cm-1": 52, "speed_km_per_s": 6.4, "lifetime_ps": 61, "percent_of_heat": 2.9}, {"branch": 1, "at": "q = (0, 1/11, 1/3)", "equivalent_wavevectors": 6, "frequency_cm-1": 40, "speed_km_per_s": 4.0, "lifetime_ps": 60, "percent_of_heat": 2.5}, {"branch": 2, "at": "q = (1/11, 1/11, 0)", "equivalent_wavevectors": 6, "frequency_cm-1": 50, "speed_km_per_s": 4.0, "lifetime_ps": 70, "percent_of_heat": 2.4}, {"branch": 3, "at": "q = (1/11, 1/11, 0)", "equivalent_wavevectors": 6, "frequency_cm-1": 89, "speed_km_per_s": 7.1, "lifetime_ps": 20, "percent_of_heat": 2.1}], "heat_capacity_weighted_anharmonic_linewidth_percent_of_frequency": 1.1, "cubic_forces_at_classical_thermal_displacements_percent_of_harmonic": 14, "four_phonon_percent_of_heat_carrying_phonons_scattering": 3, "tunnelling_percent_of_conductivity": 1}, "structure": {"cell": {"a": 5.066, "c": 13.924}, "sites": [["Mg", "3a", 0, 0, 0], ["Co", "3a", 0, 0, 0.2], ["Co", "3a", 0, 0, 0.7202], ["Sb", "3a", 0, 0, 0.5146], ["O", "9b", 0.0148, 0.305, 0.1126], ["O", "9b", 0.0342, 0.6883, 0.2702]], "relaxed_in": "r²SCAN+U (U = 2.3 eV on Co)", "starting_structure": "a calculated one from the Alexandria database"}, "ground_state": {"method": "r²SCAN+U", "program": "dft", "energy_above_hull_meV_per_atom": 33, "magnetic_order": "ferromagnetic"}, "notes_on_the_results": {"notes": ["The conductivity would be 4% higher without four-phonon scattering, and 1% lower in the relaxation-time approximation.", "Our own correction for the longest sound waves, which phono3py's mesh samples poorly, gives 14% of the conductivity.", "By the fitted force constants, the lowest optical mode at Γ is 180 cm⁻¹, moving the atoms mostly along c, with 71% of its kinetic energy on Co (50% on Co2 and 21% on Co1) and 17% on O; and the lowest mode of the waves that double the cell, at q = (0, 0, 3/2), is 94 cm⁻¹, moving the atoms mostly perpendicular to c, with 46% of its kinetic energy on Sb, 31% on Co (18% on Co1 and 12% on Co2) and 23% on O (13% on O1). A mode can be low because its atoms are heavy, so these shares needn't show which atom is held most loosely.", "A separate calculation of its harmonic spectrum, by frozen waves, found no imaginary mode at its own wavevectors."]}, "run_times": {"this_property": ["Drawing of randomly displaced supercells: 2 s on 4 vCPUs (AMD EPYC).", "r²SCAN+U single point, 114 runs (spin-polarised): from 15 s (40 atoms, 9 k-points) to 1.8 min (50 atoms, 12 k-points) on 16 vCPUs (AMD EPYC), summing to 59 min.", "r²SCAN+U single point, 32 runs (spin-polarised): from 37 s to 71 s (both of those: 30 atoms, 12 k-points) on 4 vCPUs (AMD EPYC), summing to 26 min.", "PBEsol+U single point, 5 runs (10 atoms, spin-polarised): from 5 s (4×4×4 k-mesh, light settings) to 23 s (432 k-points) on 4 vCPUs (AMD EPYC), summing to 54 s.", "PBEsol+U search for the lowest filling of the orbitals, 2 runs (10 atoms, 3×3×3 k-mesh, spin-polarised, light settings): 5 to 23 s each on 4 vCPUs (AMD EPYC).", "PBEsol+U relaxation (10 atoms, 98 k-points, spin-polarised, 7 steps): 20 s on 4 vCPUs (AMD EPYC).", "PBEsol+U single point with band energies (10 atoms, 432 k-points, bands at 93 k-points, spin-polarised): 19 s on 16 vCPUs (AMD EPYC).", "PBEsol+U single point with band energies, 2 runs (10 atoms, 432 k-points, spin-polarised): 27 s (bands at 38 k-points) and 29 s (bands at 30 k-points) on 4 vCPUs (AMD EPYC).", "PBEsol+U DFPT permittivity and Born charges with their ground state (10 atoms, 162 k-points, 648-point k-mesh for the field's response in a reduced basis, 1,944-point k-mesh for the sum of the electric susceptibility, spin-polarised): 3.5 min on 16 vCPUs (AMD EPYC).", "phono3py and FourPhonon, phonon Boltzmann transport with three-phonon scattering and randomly sampled four-phonon processes, after a fit of force constants to given forces (10 atoms, 1,089 three-phonon q-points): 3.4 min on 16 vCPUs (Intel Xeon).", "Together these used 20 vCPU-hours."]}}